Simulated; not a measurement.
{"formula": "Ba4Nb2O9", "space_group": "P6_3/m", "property": "point defect", "of": {"defect": "Mo on Nb's site"}, "method": {"name": "HSE06 supercell at one k-point, with the atoms held where r²SCAN left them after a search in PBEsol, and corrected for its size, with a higher spin's energy counted from its closed shell's by a second code", "program": "VASP 6.6.1, with our DFT code for the band gap and the permittivities, our DFT code for the energy of a higher spin against its closed shell, and pydefect 0.10.1 for the correction", "known_error": "Twenty donors' levels were 0.13 eV from measured ones on average, but the eight deeper than 0.1 eV were 0.3 off and the worst 1.2. None of those checks against measurement had a state whose energy was counted from its closed shell's by a second code, as one is here."}, "notes": ["Charges from +1 to −3 were calculated, in a supercell of 90 atoms whose images lie 10.5 Å apart. There, at one mean-value k-point, away from Γ, VASP relaxed 15 defect structures with PBEsol, and then, with r²SCAN, the best at each charge that the defect held. A relaxation stops, often at its first step in the second functional, once it is predicted to gain under 4 meV more in the first or 8 meV in the second, and that gain is counted. One that runs out of steps may have up to 50 meV left. The size correction (after Kumagai and Oba) uses a static permittivity of 13 to 21 by axis.", "Where Mo has a partly filled d or f shell, its levels are less sure, since its structures and spins are r²SCAN's, and a hybrid too can misplace such a shell.", "In such a compound of Nb, HSE06's gap may be too wide as well as too narrow, and the levels' depths err with it.", "The remaining notes are on the crystal's structure and ground state.", "In a wide-gap oxide of Ti, V, Nb, Ta, Mo or W, the gap in r²SCAN is typically 0 to 15% below the measured edge of absorption, by our tests."], "caution": "Some of these results are doubtful; see the notes after them.", "values": {"host_band_gap_eV": 5.16, "stable_charges": null, "transition_levels": [{"charges": "+1/0", "above_valence_band_eV": 3.39, "below_conduction_band_eV": 1.77}, {"charges": "0/-1", "above_valence_band_eV": 4.02, "below_conduction_band_eV": 1.14}, {"charges": "-1/-3", "above_valence_band_eV": null, "below_conduction_band_eV": null}]}, "structure": {"cell": {"a": 6.089, "c": 16.547}, "sites": [["Ba", "2a", 0, 0, 0.25], ["Ba", "2b", 0, 0, 0], ["Ba", "4f", "1/3", "2/3", 0.1351], ["Nb", "4f", "1/3", "2/3", 0.6591], ["O", "6h", 0.4733, 0.0431, 0.25], ["O", "12i", 0.1101, 0.3553, 0.6088]], "relaxed_in": "r²SCAN", "starting_structure": "a calculated one from the Materials Project"}, "ground_state": {"method": "r²SCAN", "program": "our DFT code", "energy_above_hull_meV_per_atom": 0, "magnetic_order": "none"}, "notes_on_the_results": {"notes": ["VASP then ran HSE06 on five of the defect's structures and on the perfect cell, with the atoms held. Those are the states that were stable in r²SCAN or might become so, and the hybrid hasn't tested any other charge. The valence-band top is the perfect cell's highest level, moved by r²SCAN's step from its k-point to the true top, and the gap of 5.2 eV is HSE06's by our DFT code.", "The study in r²SCAN has these doubts. At a charge of −3, but for the move of the conduction-band bottom to HSE06's, electrons are bound hardly more deeply than in the perfect crystal, if at all, and may lie on the host. So that charge isn't counted. Whether a charge more negative than −1 is stable isn't known, since that turns on an energy that this method can't give. The hybrid ran only on its structures, so a level beside a charge of −3 isn't settled here either.", "As the Fermi level rises through the gap, the defect's charge seems to go from +1 to 0, then −1, then −3. (+1/0) lies 3.39 eV above the valence-band top and 1.77 eV below the conduction-band bottom. (0/−1) lies 4.02 eV above the valence-band top and 1.14 eV below the conduction-band bottom. (−1/−3) isn't settled, and came out 4.30 eV above the valence-band top and 0.85 eV below the conduction-band bottom. It takes more than one electron at once (negative U), and there the charge −2 lies 0.43 eV higher.", "Counting from the valence-band top, the study from r²SCAN's energies, in the same gap, has (+1/0) at 3.47 eV; (0/−1) at 4.08 eV; (−1/−3) at 4.26 eV. Not all of that study's levels are settled. That study's figures are by VASP.", "At a charge of +1, it has 6 O at 1.81 to 2.09 Å, where Nb had 6 O at 1.89 to 2.17 Å. At a charge of 0, with one unpaired electron and 79% of the atoms' spin on one Mo, it has 6 O at 1.86 to 2.13 Å, where Nb had 6 O at 1.89 to 2.17 Å. At a charge of −1, with two unpaired electrons and 67% of the atoms' spin on one Mo, it has 6 O at 1.91 to 2.18 Å, where Nb had 6 O at 1.89 to 2.17 Å. At a charge of −3, it has 6 O at 1.91 to 2.14 Å, where Nb had 6 O at 1.89 to 2.17 Å.", "Where a closed shell's last filled and first empty orbitals lay close in energy and were at least partly localised, our DFT code relaxed it in r²SCAN both without spin and as a triplet. For the charge of −1, where they lay 0.92 eV apart, the triplet was then relaxed in VASP too, and there it lies 0.06 eV higher than the closed shell. So the spin at −1 is unsure in r²SCAN. For the charge of −3, where they lay 0.12 eV apart, the triplet was then relaxed in VASP too, and there it lies 0.26 eV higher than the closed shell. So the spin at −3 is unsure in r²SCAN. Our DFT code then ran HSE06 on both spins, each held at its own structure in r²SCAN. The higher spin's energy is VASP's for the closed shell plus our DFT code's difference, and its atoms' spins are our DFT code's, by Hirshfeld's partition. In HSE06 the triplet at −1 is 0.15 eV lower than the closed shell, and takes its place. That is too near for HSE06 to settle the spin. In HSE06 the triplet at −3 is 0.23 eV higher than the closed shell. No state with opposed spins and no net moment was sought.", "At a charge of −3, HSE06 leaves a force of 0.8 eV/Å, net of any in the perfect cell, on an atom, so that state might gain up to some tenths of an eV by relaxing.", "Each charge's spin was chosen in PBEsol, unless a triplet was run as above, and at a k-point that splits degenerate levels, so a higher one may be the true one. Only the nearest neighbours are listed, so longer bonds may be left out."]}, "run_times": {"this_property": ["Our DFT code, r²SCAN single point (30 atoms, 32 k-points): 15 s on 4 vCPUs (AMD EPYC).", "Our DFT code, HSE06 single point with band energies (30 atoms, 18 k-points, bands at 1 k-point): 1.8 min on 16 vCPUs (AMD EPYC).", "Our DFT code, r²SCAN single point with band energies (30 atoms, 50 k-points, bands at 4 k-points): 17 s on 4 vCPUs (AMD EPYC).", "Our DFT code, r²SCAN DFPT Γ-point phonons, permittivity and Born charges with their ground state (30 atoms, 32 k-points, further k-points of its own for the field's response): 1.8 min on 16 vCPUs (AMD EPYC).", "pydefect, finite-size charge corrections, 27 runs: 2 to 6 s each on 4 vCPUs, summing to 76 s.", "Our DFT code, r²SCAN relaxation of a supercell's atoms, to compare its spins, 4 runs (90 atoms, 1 k-point): from 2.2 min (4 steps) to 23 min (spin-polarised, 8 steps) on 4 vCPUs (Intel Xeon), summing to 37 min.", "Our DFT code, HSE06 single point of a supercell, to compare its spins, 4 runs (90 atoms, 1 k-point): from 5.6 min to 22 min (spin-polarised) on 4 vCPUs (Intel Xeon), summing to 46 min.", "Its runs, timed or not, include those on the perfect crystal, and the semilocal search for the defect's structures."]}}